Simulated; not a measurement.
{"material": "amorphous P₀.₈Ta₀.₂O₂.₅ on GaN", "family": "amorphous insulators on GaN and silicon carbide", "design": {"channel": "GaN", "host": "P", "guest": "Ta", "share": 0.2, "nitrogen": 0}, "what": "one cell of amorphous P₀.₈Ta₀.₂O₂.₅", "formula": "Ta6O75P24", "method": "Quenched from the melt with the learned potential PET-MAD, which also gave the vibrations, and relaxed with its cell in r²SCAN (our DFT code). The gap with vibrations is from one snapshot, so its difference from the gap at rest is noisy. A gap is at Γ. It passes over one filled level for every 20 anions, and up to as many empty ones that are spread over fewer than ten atoms. The optical permittivity is from r²SCAN in VASP.", "check_against_measurements": {"summary": "Barriers for holes were compared with 18 photoemission values from three groups, mostly of simple oxides on GaN. A change of insulator within one group's values was 0.63 eV off, against 1.03 eV for predicting no change, but among the metal oxides alone it was hardly better than predicting no change. Barriers for electrons failed the same check (1.6 eV off, no better than no change), and oxynitrides, the interface's own dipole and the other properties are unchecked.", "properties": {"barrier for holes": {"bar": "missed, with an error in a change of 0.63 eV, where 0.5 was allowed and predicting no change gives 1.03", "least_change_taken_as_resolved": "0.65 eV"}}, "failed": {"barrier for electrons": "an error in a change of 1.63 eV, against a bar of 0.50 and 1.60 for predicting no change"}}, "known_limit": "Against 12 measured cases on GaN and SiC, ten of this method's conduction edges were within about 0.8 eV, as often high as low. MgO's was about 3 eV too low, and that of an oxide of Al and Ti 1.5 eV too high. So a change in the barrier for electrons between insulators was no better than predicting none.", "caveats": ["By our own rule, a cell is partly crystallised if its cations' strongest Bragg peak is over half a perfect crystal's. Glassy ones have 0.15 to 0.4 of it, and some lie between.", "The hybrid's gaps of these glasses can miss those of real films by about 2 eV either way. Silica's is 9.9 eV against a measured 8.9 (Afanas'ev and Stesmans, 2000), and MgO's barriers on GaN are 2.3 eV for holes and 0.1 for electrons, against a measured 1.2 and 2.8 (Supardan and colleagues, 2019)."], "quench_ps": 14.4, "partly_crystallised": false, "density_g_cm3": 2.74, "optical_permittivity_zz": 2.264, "gap_ev": {"r2scan": 4.175, "hse06": 5.34, "dielectric_dependent_pbe0": 7.997, "dielectric_dependent_pbe0_with_vibrations": 7.492}, "cations": {"P": {"anions_around": 4.0, "median_bond_angstrom": 1.557}, "Ta": {"anions_around": 6.333, "median_bond_angstrom": 2.049}}, "largest_force_left_ev_angstrom": 0.057, "structure_from_learned_potential": {"lattice_angstrom": [[12.341, 0.0, 0.0], [0.0, 12.341, 0.0], [0.0, 0.0, 12.341]], "sites_fractional": [["P", 0.9909, 0.6899, 0.6395], ["O", 0.3133, 0.274, 0.953], ["O", 0.0685, 0.1052, 0.6263], ["P", 0.6775, 0.9504, 0.1194], ["O", 0.6898, 0.0231, 0.647], ["O", 0.0637, 0.0795, 0.8963], ["O", 0.9143, 0.0182, 0.7531], ["O", 0.7512, 0.5767, 0.8772], ["O", 0.7669, 0.8718, 0.8324], ["O", 0.3908, 0.9262, 0.1958], ["O", 0.1799, 0.4858, 0.9954], ["O", 0.6418, 0.042, 0.0555], ["O", 0.7232, 0.1679, 0.5047], ["O", 0.8487, 0.9441, 0.5206], ["Ta", 0.2508, 0.0038, 0.1869], ["P", 0.5108, 0.6217, 0.2164], ["O", 0.2095, 0.1721, 0.4895], ["O", 0.7078, 0.7993, 0.6236], ["P", 0.129, 0.7614, 0.1238], ["P", 0.8801, 0.334, 0.0565], ["O", 0.0968, 0.4589, 0.7532], ["P", 0.8469, 0.3509, 0.2765], ["P", 0.051, 0.0217, 0.2791], ["O", 0.8281, 0.4698, 0.2621], ["O", 0.3535, 0.3704, 0.3143], ["O", 0.3831, 0.269, 0.5235], ["O", 0.792, 0.4122, 0.0006], ["Ta", 0.9425, 0.5682, 0.1805], ["O", 0.2774, 0.3642, 0.7717], ["O", 0.1419, 0.3012, 0.6363], ["O", 0.0949, 0.5286, 0.1833], ["O", 0.924, 0.7889, 0.6714], ["P", 0.7243, 0.6898, 0.3079], ["P", 0.4596, 0.8383, 0.1371], ["O", 0.0999, 0.8278, 0.0178], ["O", 0.7499, 0.8646, 0.0397], ["O", 0.6432, 0.1753, 0.3011], ["O", 0.0182, 0.1466, 0.3065], ["O", 0.8818, 0.5893, 0.0384], ["Ta", 0.1856, 0.1781, 0.9601], ["P", 0.1564, 0.3453, 0.7577], ["O", 0.4641, 0.2774, 0.8015], ["P", 0.8315, 0.5222, 0.9422], ["P", 0.6504, 0.0681, 0.5411], ["Ta", 0.7995, 0.8947, 0.6646], ["O", 0.7895, 0.2989, 0.3729], ["O", 0.2073, 0.6658, 0.0948], ["P", 0.1151, 0.1952, 0.5683], ["O", 0.9585, 0.4159, 0.1088], ["O", 0.293, 0.4958, 0.1676], ["Ta", 0.8075, 0.9335, 0.3762], ["P", 0.035, 0.7864, 0.9142], ["P", 0.902, 0.6688, 0.4203], ["P", 0.9675, 0.4771, 0.7535], ["O", 0.2842, 0.1587, 0.8025], ["O", 0.5357, 0.1222, 0.5525], ["O", 0.9531, 0.5995, 0.7236], ["O", 0.1058, 0.7008, 0.6195], ["O", 0.7511, 0.959, 0.2167], ["O", 0.5842, 0.8682, 0.1573], ["O", 0.2917, 0.1299, 0.2636], ["O", 0.9061, 0.7879, 0.3993], ["O", 0.9528, 0.9551, 0.305], ["O", 0.8211, 0.2883, 0.1709], ["O", 0.9285, 0.6336, 0.5362], ["O", 0.4289, 0.8106, 0.0273], ["O", 0.0738, 0.6835, 0.8752], ["O", 0.1055, 0.278, 0.8439], ["Ta", 0.3098, 0.2336, 0.3797], ["O", 0.8001, 0.6725, 0.213], ["O", 0.8951, 0.9814, 0.9514], ["O", 0.1919, 0.8402, 0.1903], ["O", 0.0277, 0.2514, 0.4806], ["O", 0.7057, 0.8059, 0.3428], ["O", 0.9703, 0.3407, 0.3094], ["O", 0.4392, 0.5496, 0.2937], ["O", 0.255, 0.0552, 0.0482], ["O", 0.9114, 0.2421, 0.9916], ["O", 0.7782, 0.6303, 0.4089], ["O", 0.0417, 0.8887, 0.8406], ["O", 0.2451, 0.5411, 0.3667], ["O", 0.4541, 0.1746, 0.3779], ["O", 0.1547, 0.9927, 0.337], ["P", 0.9805, 0.0053, 0.8519], ["P", 0.3524, 0.258, 0.8314], ["O", 0.9679, 0.6022, 0.3403], ["O", 0.9089, 0.3992, 0.6882], ["O", 0.9094, 0.7838, 0.9508], ["O", 0.6587, 0.988, 0.4458], ["P", 0.7339, 0.178, 0.3752], ["O", 0.5798, 0.3157, 0.4778], ["P", 0.3231, 0.4911, 0.2944], ["P", 0.1903, 0.5345, 0.1011], ["O", 0.1599, 0.2962, 0.3284], ["P", 0.4974, 0.2322, 0.4856], ["O", 0.8249, 0.0959, 0.3567], ["O", 0.5397, 0.5807, 0.1107], ["O", 0.02, 0.7166, 0.1616], ["O", 0.9382, 0.4807, 0.8794], ["P", 0.0506, 0.2554, 0.357], ["O", 0.0835, 0.0244, 0.1601], ["O", 0.4538, 0.7368, 0.2226], ["O", 0.6126, 0.6332, 0.2983], ["P", 0.8216, 0.8775, 0.9398], ["O", 0.1305, 0.242, 0.0718]]}, "structure_after_r2scan": {"lattice_angstrom": [[12.443, 0.216, 0.091], [0.216, 12.127, -0.151], [0.091, -0.151, 12.174]], "sites_fractional": [["P", 0.9871, 0.6893, 0.6446], ["O", 0.3144, 0.2632, 0.9499], ["O", 0.0755, 0.0911, 0.6254], ["P", 0.675, 0.9543, 0.1268], ["O", 0.6848, 0.0383, 0.6569], ["O", 0.0656, 0.0759, 0.8989], ["O", 0.9133, 0.0248, 0.7576], ["O", 0.7457, 0.5734, 0.8822], ["O", 0.7651, 0.8805, 0.8378], ["O", 0.3902, 0.9193, 0.1948], ["O", 0.1795, 0.4711, 0.9844], ["O", 0.6339, 0.0454, 0.0635], ["O", 0.7147, 0.1844, 0.5147], ["O", 0.8475, 0.9548, 0.5275], ["Ta", 0.2497, 0.9972, 0.1861], ["P", 0.5313, 0.6169, 0.2051], ["O", 0.2095, 0.1649, 0.4853], ["O", 0.7057, 0.8096, 0.6204], ["P", 0.1294, 0.7557, 0.1194], ["P", 0.8809, 0.3274, 0.0604], ["O", 0.0942, 0.4571, 0.7531], ["P", 0.8427, 0.3572, 0.2826], ["P", 0.0477, 0.0219, 0.2736], ["O", 0.8254, 0.4767, 0.26], ["O", 0.3472, 0.375, 0.3119], ["O", 0.3696, 0.2772, 0.5257], ["O", 0.7927, 0.4077, 0.0057], ["Ta", 0.9464, 0.5654, 0.1787], ["O", 0.2749, 0.3562, 0.77], ["O", 0.1389, 0.2921, 0.638], ["O", 0.0995, 0.5216, 0.1778], ["O", 0.9175, 0.7913, 0.6762], ["P", 0.7261, 0.6957, 0.3127], ["P", 0.4679, 0.8356, 0.1317], ["O", 0.0984, 0.8251, 0.0151], ["O", 0.7536, 0.8685, 0.0457], ["O", 0.6425, 0.1853, 0.3066], ["O", 0.0169, 0.1524, 0.2961], ["O", 0.8817, 0.5863, 0.0385], ["Ta", 0.1861, 0.1731, 0.9617], ["P", 0.1545, 0.3405, 0.7595], ["O", 0.4591, 0.2563, 0.7896], ["P", 0.8277, 0.5175, 0.9443], ["P", 0.6459, 0.0825, 0.5498], ["Ta", 0.7936, 0.9032, 0.6693], ["O", 0.78, 0.3135, 0.3801], ["O", 0.206, 0.6567, 0.0817], ["P", 0.1157, 0.1839, 0.5682], ["O", 0.9602, 0.4089, 0.1103], ["O", 0.2985, 0.4868, 0.1516], ["Ta", 0.8075, 0.9404, 0.3818], ["P", 0.0353, 0.7825, 0.9107], ["P", 0.903, 0.6705, 0.4219], ["P", 0.9652, 0.4732, 0.7495], ["O", 0.2786, 0.1474, 0.7954], ["O", 0.5291, 0.1346, 0.5603], ["O", 0.9455, 0.5984, 0.7264], ["O", 0.1018, 0.6972, 0.6292], ["O", 0.7472, 0.9666, 0.2243], ["O", 0.5873, 0.8679, 0.1647], ["O", 0.2899, 0.1278, 0.2632], ["O", 0.9067, 0.7914, 0.403], ["O", 0.9505, 0.9589, 0.3033], ["O", 0.8236, 0.2865, 0.1774], ["O", 0.9322, 0.6333, 0.5368], ["O", 0.4485, 0.816, 0.0162], ["O", 0.0753, 0.6759, 0.871], ["O", 0.104, 0.2768, 0.8484], ["Ta", 0.3047, 0.2367, 0.3781], ["O", 0.8029, 0.6797, 0.2163], ["O", 0.8976, 0.9834, 0.9572], ["O", 0.1943, 0.8319, 0.1873], ["O", 0.0242, 0.2401, 0.4848], ["O", 0.7058, 0.8136, 0.3533], ["O", 0.9628, 0.3463, 0.323], ["O", 0.459, 0.5305, 0.2622], ["O", 0.256, 0.046, 0.046], ["O", 0.912, 0.2307, 0.9948], ["O", 0.7808, 0.6344, 0.4135], ["O", 0.0408, 0.8852, 0.8369], ["O", 0.2701, 0.5741, 0.3447], ["O", 0.4519, 0.1801, 0.3795], ["O", 0.15, 0.9938, 0.3338], ["P", 0.9807, 0.0062, 0.8542], ["P", 0.3485, 0.2444, 0.8244], ["O", 0.9699, 0.5999, 0.3395], ["O", 0.916, 0.3947, 0.676], ["O", 0.9099, 0.7821, 0.9472], ["O", 0.6592, 0.9999, 0.4527], ["P", 0.7298, 0.1899, 0.3832], ["O", 0.5628, 0.3299, 0.4846], ["P", 0.3354, 0.4967, 0.2776], ["P", 0.192, 0.5238, 0.0907], ["O", 0.1531, 0.3026, 0.3361], ["P", 0.4864, 0.2425, 0.4896], ["O", 0.8244, 0.1069, 0.3667], ["O", 0.5848, 0.5835, 0.1029], ["O", 0.0221, 0.7139, 0.1602], ["O", 0.9315, 0.4699, 0.8755], ["P", 0.0463, 0.2568, 0.361], ["O", 0.0817, 0.0174, 0.1535], ["O", 0.4589, 0.7271, 0.2078], ["O", 0.6155, 0.6395, 0.3035], ["P", 0.8236, 0.8812, 0.9437], ["O", 0.134, 0.2386, 0.0789]]}, "run_times": ["r²SCAN and HSE06 on the channel's crystal in our DFT code (4 atoms): 11 s on 16 vCPUs (Intel Xeon).", "melt, quench and vibrations of the glass with PET-MAD, 6 runs (105 atoms): 1,913 to 1,965 s each on 4 vCPUs (AMD EPYC).", "r²SCAN relaxation of the glass in our DFT code, 6 runs (105 atoms): 298 to 914 s each on 16 vCPUs (AMD EPYC, Intel Xeon).", "levels of the glass in our DFT code, once with HSE06 and twice with dielectric-dependent PBE0, 6 runs (105 atoms): 235 to 437 s each on 16 vCPUs (AMD EPYC, Intel Xeon).", "melt and quench of the insulator on the channel with PET-MAD, 10 runs (282 atoms): 1,233 to 5,911 s each on 16 vCPUs (AMD EPYC).", "r²SCAN relaxation of the stack in our DFT code, 10 runs (372 atoms): 541 to 1,121 s each on 16 vCPUs (AMD EPYC, Intel Xeon)."]}